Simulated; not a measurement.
{"formula": "CuCr4VSe8", "space_group": "F-43m", "property": "magnetic ordering temperature, exchange couplings and magnons", "method": {"name": "r²SCAN linear response, with a classical Monte Carlo", "program": "The DFT code and UppASD 6.0.2"}, "notes": ["The spins are turned slightly, with all the electrons free to relax, and the energy is mapped on E = −Σ J e·e over pairs of unit vectors, so a positive J favours parallel spins.", "The magnons are from linear spin-wave theory without anisotropy.", "The Curie–Weiss temperature is much rougher than an ordering temperature, and can have the wrong sign where couplings compete.", "A coupling's neighbours are the number of such pairs that an atom of its first site has, on average.", "The remaining notes are on the crystal's structure and ground state.", "r²SCAN can choose the wrong magnetic order, or give one to a crystal that really has none."], "caution": "The crystal's structure or ground state is in some doubt; see the notes after the results.", "values": {"curie_temperature_K": 361, "mean_field_temperature_K": 481, "curie_weiss_temperature_K": 440, "model_keeps_the_order": true, "magnon_bandwidth_meV": 184, "spin_wave_stiffness_meV_Å2": 234, "exchange_stiffness_pJ_per_m": 4.5, "mean_spins_with_what_they_induce_μB": {"Cr": 2.98, "V": 2.07}, "chief_couplings": [{"pair": "Cr–Cr", "distance_Å": 3.62, "neighbours": 3, "J_meV": 17.0}, {"pair": "Cr–Cr", "distance_Å": 3.81, "neighbours": 3, "J_meV": 6.4}, {"pair": "Cr–Cr", "distance_Å": 6.44, "neighbours": 12, "J_meV": 0.8}, {"pair": "Cr–Cr", "distance_Å": 7.43, "neighbours": 6, "J_meV": -1.3}, {"pair": "Cr–Cr", "distance_Å": 7.43, "neighbours": 6, "J_meV": -0.2}, {"pair": "Cr–V", "distance_Å": 4.37, "neighbours": 3, "J_meV": 13.2}]}, "structure": {"cell": {"a": 10.51}, "sites": [["Cu", "4a", 0, 0, 0], ["Cr", "16e", 0.6281, 0.6281, 0.6281], ["V", "4c", 0.25, 0.25, 0.25], ["Se", "16e", 0.3837, 0.3837, 0.3837], ["Se", "16e", 0.8671, 0.8671, 0.8671]], "relaxed_in": "r²SCAN", "starting_structure": "a calculated one from the Open Quantum Materials Database"}, "ground_state": {"method": "r²SCAN", "program": "dft", "energy_above_hull_meV_per_atom": 19, "magnetic_order": "ferromagnetic"}, "notes_on_the_results": {"notes": ["In this calculation it is an insulator, with a gap of 0.47 eV. That is judged on a k-mesh, between whose points so narrow a gap may close. The moment on Cu (0.11 μB) counts as induced, and not as a spin. Induced moments are by Hirshfeld's partitioning.", "All of one atom's couplings add up to: Cr +112, V +162 meV. The model fades them out between 7 and 14 Å, and each sum is of the faded ones, though the chief couplings are given whole.", "In the model this order is stable against every small turn, so no spiral, canting or other order lies lower.", "The response is on a k-mesh of 125 points, with a smearing of 0.05 eV.", "With the same couplings, quantum spins that all had one S would have mean-field and Curie–Weiss temperatures (S + 1)/S times as large as these classical ones. But the model's moments differ in size, and if the real spins do too, no such factor holds.", "For Cr, Mn, Fe and Ni, r²SCAN's couplings are usually too strong (judging by Alaei et al., arXiv:2504.15764). Classical spins order too low, which partly hides that in the temperature.", "The remaining notes are on the crystal's structure and ground state.", "Without a U, the gap in r²SCAN of a compound with moments on an open d shell can be several times too narrow."]}, "run_times": {"this_property": ["r²SCAN single point (14 atoms, 4×4×4 k-mesh, spin-polarised, light settings): 20 s on 4 vCPUs (AMD EPYC).", "r²SCAN single point with exchange couplings (14 atoms, 5×5×5 k-mesh, spin-polarised): 4.5 min on 16 vCPUs (Intel Xeon).", "UppASD, classical Heisenberg Monte Carlo temperature scan with the model's ground state and spin waves (5 spins and 509 couplings per cell, supercells of some thousands of spins): 2.6 min on 2 vCPUs (AMD EPYC).", "Together these used 79 vCPU-minutes."]}}